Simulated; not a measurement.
{"formula": "CaAu2", "space_group": "Imma", "property": "orbital make-up of the electronic states", "method": {"name": "r²SCAN, with Löwdin's projections of the states", "program": "our DFT code", "known_error": "In our tests on 61 crystals, our DFT code and VASP agreed within 0.05 eV on a centre and 1 point on a share nine times in ten, but another choice of orbitals often changes a share by 10 to 60% of itself, and typically moves a centre by 0.1 eV, or by 0.3 for an early metal's d and 0.7 for a metal's p."}, "notes": ["Our DFT code projects the states on free atoms' orbitals, made orthogonal by Löwdin's method, and our own script averages over energy, so counts and shares are approximate.", "A shell's centre is the mean energy of the middle 80% of its filled states, over all its element's atoms, and its marks are the means around their 10% and 90% points. Its count includes its share of the bonds, so a formally empty shell has one too.", "Energies are from the Fermi level, and states are counted down to −12 eV. A shell may have gaps between its marks, so its centre is a mean and needn't be a level. Weight in a distant band can pull a mark far out, and the centre too.", "Densities of states are of both spins, and are converged to about 5%, except beside narrow peaks and in dips. Those at the Fermi level are averaged over about 0.1 eV, so beside a steep edge they take in its tail.", "The empty d shell of Ca is projected on for the shares, and not for the counts.", "The d shell of Ca is wide enough to take in part of the neighbours' states, so its weight at the Fermi level can be too high.", "These states are calculated without spin–orbit coupling, which would split Au 5d."], "caution": "Some of these results are doubtful; see the notes after them.", "values": {"filled_shells": {"Au 5d": {"electrons_per_atom": 9.8, "centre_eV": -4.52, "lower_mark_eV": -5.9, "upper_mark_eV": -2.9}}, "states_at_the_fermi_level_per_eV_per_atom": 0.3, "mean_states_per_eV_per_atom_in_ranges_from_the_fermi_level": {"−1.5 to 0 eV": 0.27, "−0.3 to 0 eV": 0.27, "0 to 0.3 eV": 0.33, "0 to 1.5 eV": 0.49}, "shares_at_the_fermi_level_percent": {"Ca 3d": 28, "Au 5d": 10, "the rest": 62}, "states_at_the_fermi_level_per_eV_per_atom_of_its_element": {"Ca 3d": 0.25, "Au 5d": 0.047}}, "structure": {"cell": {"a": 4.631, "b": 7.093, "c": 8.18}, "sites": [["Ca", "4e", 0, 0.25, 0.0404], ["Au", "8h", 0, 0.0397, 0.6621]], "relaxed_in": "r²SCAN", "starting_structure": "a measured one from the Crystallography Open Database"}, "ground_state": {"method": "r²SCAN", "program": "our DFT code", "energy_above_hull_meV_per_atom": 0, "magnetic_order": "none"}, "notes_on_the_results": {"notes": ["Within 1.5 eV of the Fermi level the density of states, per eV and atom and averaged over about 0.1 eV, is highest (0.60) at +1.25 eV. Within 1.5 eV of the Fermi level it is lowest (0.24) at −0.85 eV.", "The rest of the states lies in shells that aren't named, such as most elements' outer s, or in no orbital, as between the atoms. At the Fermi level it is so large that the named shells are a poor description. Most metals' empty p shells aren't projected on, so their neighbours' counts and shares take in part of that weight.", "The remaining notes are on the crystal's structure and ground state.", "Learned potentials relaxed some other structures of this formula and put them higher, and DFT didn't calculate them, so one may still be lower."]}, "run_times": {"this_property": ["Our DFT code, r²SCAN single point with density of states, 2 runs (6 atoms, 9×9×9 k-mesh, 16×16×16 k-mesh for the density of states): 13 to 18 s each on 16 vCPUs (AMD EPYC).", "Of these, the runs added for the analysis of the shells used 4.8 vCPU-minutes.", "Of these, the runs added for the analysis of the Fermi level used 3.5 vCPU-minutes."]}}